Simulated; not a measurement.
{"formula": "C20H16Cl2N2O4Zn2", "space_group": "P-1", "property": "orbital make-up of the electronic states", "method": {"name": "r²SCAN+rVV10, with Löwdin's projections of the states", "program": "our DFT code", "known_error": "In our tests on 61 crystals, our DFT code and VASP agreed within 0.05 eV on a centre and 1 point on a share nine times in ten, but another choice of orbitals often changes a share by 10 to 60% of itself, and typically moves a centre by 0.1 eV, or by 0.3 for an early metal's d and 0.7 for a metal's p."}, "notes": ["Our DFT code projects the states on free atoms' orbitals, made orthogonal by Löwdin's method, and our own script averages over energy, so counts and shares are approximate.", "A shell's centre is the mean energy of the middle 80% of its filled states, over all its element's atoms, and its marks are the means around their 10% and 90% points. Its count includes its share of the bonds, so a formally empty shell has one too.", "What a shell has below the lowest energy that is counted, as in the 2s bands of N, O and F, is left out, so its count can be short.", "In our tests against measurement (in arXiv:1505.05245 and arXiv:2007.11150), r²SCAN put the d states of Zn and Cd 1.6 to 3.2 eV too high.", "Energies are from the valence-band top, and states are counted down to −12 eV, or −17 for Zn 3d. A shell may have gaps between its marks, so its centre is a mean and needn't be a level. Weight in a distant band can pull a mark far out, and the centre too.", "The shares of the highest filled and the lowest empty state are means over any states that are degenerate with them. Those within 0.3 eV can differ, since a flatter band nearby can outweigh that state.", "The rest of the states lies in shells that aren't named, such as most elements' outer s, or in no orbital, as between the atoms. Most metals' empty p shells aren't projected on, so their neighbours' counts and shares take in part of that weight.", "The remaining notes are on the crystal's structure and ground state.", "The gap in r²SCAN+rVV10 is typically 20 to 30% too narrow, by our tests."], "values": {"filled_shells": {"N 2p": {"electrons_per_atom": 3.7, "centre_eV": -4.05, "lower_mark_eV": -9.1, "upper_mark_eV": -0.6}, "H 1s": {"electrons_per_atom": 0.7, "centre_eV": -4.86, "lower_mark_eV": -9.2, "upper_mark_eV": -1.9}, "Zn 3d": {"electrons_per_atom": 10.0, "centre_eV": -4.16, "lower_mark_eV": -5.4, "upper_mark_eV": -2.4}, "C 2p": {"electrons_per_atom": 2.8, "centre_eV": -4.15, "lower_mark_eV": -8.9, "upper_mark_eV": -0.5}, "O 2p": {"electrons_per_atom": 4.8, "centre_eV": -3.02, "lower_mark_eV": -7.1, "upper_mark_eV": -0.3}, "Cl 3p": {"electrons_per_atom": 5.7, "centre_eV": -0.62, "lower_mark_eV": -2.7, "upper_mark_eV": -0.1}}, "shares_within_0.3_eV_of_the_valence_band_top_percent": {"Cl 3p": 39, "C 2p": 34, "O 2p": 17, "Zn 3d": 4, "N 2p": 4, "H 1s": 1, "the rest": 2}, "shares_within_0.3_eV_of_the_conduction_band_bottom_percent": {"C 2p": 73, "O 2p": 21, "the rest": 5}, "shares_of_the_highest_filled_state_percent": {"C 2p": 55, "Cl 3p": 18, "O 2p": 13, "N 2p": 6, "Zn 3d": 4, "H 1s": 2, "the rest": 2}, "shares_of_the_lowest_empty_state_percent": {"C 2p": 73, "O 2p": 20, "the rest": 6}}, "structure": {"cell": {"a": 7.084, "b": 7.291, "c": 9.985, "alpha": 75.5, "beta": 74.59, "gamma": 85.31}, "sites": [["N", "2i", 0.2428, 0.1071, 0.2744], ["H", "2i", 0.028, 0.7691, 0.7379], ["H", "2i", 0.1111, 0.4562, 0.6174], ["H", "2i", 0.1285, 0.3262, 0.8984], ["H", "2i", 0.192, 0.3899, 0.4555], ["H", "2i", 0.2098, 0.0668, 0.6232], ["H", "2i", 0.3415, 0.6516, 0.4077], ["H", "2i", 0.3547, 0.0554, 0.9495], ["H", "2i", 0.498, 0.9609, 0.298], ["Zn", "2i", 0.3977, 0.3423, 0.1748], ["C", "2i", 0.052, 0.0682, 0.6409], ["C", "2i", 0.0478, 0.0992, 0.2962], ["C", "2i", 0.0497, 0.7638, 0.4006], ["C", "2i", 0.0589, 0.418, 0.5339], ["C", "2i", 0.0731, 0.1835, 0.9424], ["C", "2i", 0.1274, 0.8482, 0.027], ["C", "2i", 0.1997, 0.0316, 0.9695], ["C", "2i", 0.2518, 0.7745, 0.3778], ["C", "2i", 0.2647, 0.6878, 0.0577], ["C", "2i", 0.3415, 0.9473, 0.3157], ["O", "2i", 0.1939, 0.5312, 0.136], ["O", "2i", 0.4475, 0.7132, 0.0078], ["Cl", "2i", 0.3979, 0.6215, 0.7013]], "relaxed_in": "r²SCAN+rVV10", "starting_structure": "a measured one from the Crystallography Open Database"}, "ground_state": {"method": "r²SCAN+rVV10", "program": "our DFT code", "energy_above_hull_meV_per_atom": 171, "magnetic_order": "none"}, "run_times": {"this_property": ["Our DFT code, r²SCAN+rVV10 single point with density of states (46 atoms, 48 k-points, 384-point k-mesh for the density of states): 86 s on 16 vCPUs (AMD EPYC)."]}}